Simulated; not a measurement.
{"formula": "Li3(N2H4)(BH4)3", "space_group": "P2_1", "property": "spin–orbit splittings at the band edges", "method": {"name": "r²SCAN with spin–orbit coupling", "program": "dft", "known_error": "In our tests on 11 semiconductors with no atom heavier than tellurium, r²SCAN's split-off energies were typically 5% under the measured ones (in Carrier and Wei, arXiv:cond-mat/0403409), while its gaps are usually too narrow, and its spin splittings have had only one test against measurement (Sakano et al., arXiv:1205.3005)."}, "notes": ["The bands, and so the gap, were made self-consistent with spin–orbit coupling, with no atom moved.", "Coordinates of k are in the reciprocal axes of the conventional cell.", "The remaining notes are on the crystal's structure and ground state.", "The gap in r²SCAN is typically 20 to 30% too narrow, by our tests."], "caution": "The crystal's structure or ground state is in some doubt; see the notes after the results.", "structure": {"cell": {"a": 7.466, "b": 6.889, "c": 7.644, "beta": 92.42}, "sites": [["Li", "2a", 0.0859, 0, 0.3126], ["Li", "2a", 0.2965, 0.4988, 0.2072], ["Li", "2a", 0.3015, 0.2614, 0.7359], ["B", "2a", 0.1191, 0.3188, 0.4322], ["B", "2a", 0.1425, 0.471, 0.9206], ["B", "2a", 0.3855, 0.8592, 0.2595], ["N", "2a", 0.3001, 0.9724, 0.8049], ["N", "2a", 0.4538, 0.8698, 0.7402], ["H", "2a", 0.0085, 0.9045, 0.0859], ["H", "2a", 0.0299, 0.829, 0.5098], ["H", "2a", 0.1004, 0.2897, 0.2745], ["H", "2a", 0.148, 0.6114, 0.0161], ["H", "2a", 0.1881, 0.5246, 0.7761], ["H", "2a", 0.1863, 0.8953, 0.7751], ["H", "2a", 0.2044, 0.4662, 0.4595], ["H", "2a", 0.1994, 0.1799, 0.4984], ["H", "2a", 0.2434, 0.343, 0.9755], ["H", "2a", 0.2704, 0.7711, 0.3363], ["H", "2a", 0.3241, 1.0073, 0.1942], ["H", "2a", 0.3149, 0.9682, 0.9379], ["H", "2a", 0.4424, 0.7576, 0.1434], ["H", "2a", 0.4392, 0.8718, 0.6072], ["H", "2a", 0.4469, 0.7268, 0.7739], ["H", "2a", 0.5052, 0.9047, 0.365]], "relaxed_in": "r²SCAN", "starting_structure": "a measured one from the Crystallography Open Database"}, "values": {"r²SCAN_gap_without_the_coupling_eV": 6.51, "r²SCAN_gap_with_the_coupling_eV": 6.51, "valence_top_at": "zone-boundary point k = (0.5, 0, 0)", "conduction_bottom_at": "Γ", "valence_spin_splitting_meV": 0, "valence_spin_splitting_coefficient_α_eV_Å": "under 0.05", "conduction_spin_splitting_meV": 0, "conduction_spin_splitting_coefficient_α_eV_Å": "under 0.05"}, "ground_state": {"method": "r²SCAN", "program": "dft", "energy_above_hull_meV_per_atom": 94, "magnetic_order": "none"}, "notes_on_the_results": {"notes": ["Without the coupling, neither edge is a threefold level that lies clear of the other bands, so no split-off energy is given.", "Spins at the valence edge: the band's two branches lie within 1 meV of each other. Near the zone-boundary point k = (0.5, 0, 0) they have no splitting that is linear in k, or one with a coefficient under 0.05 eV Å.", "Spins at the conduction edge: the band's two branches lie within 1 meV of each other. Near Γ they have no splitting that is linear in k, or one with a coefficient under 0.05 eV Å.", "The remaining notes are on the crystal's structure and ground state.", "Its volume ends 6% smaller than in the measured structure from which it began, which is beyond the usual error."]}, "run_times": {"this_property": ["r²SCAN+SOC single point with band energies (48 atoms, 24 k-points, with a search for the band edges over many further k-points): 57 s on 16 vCPUs (AMD EPYC)."]}}